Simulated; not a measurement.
{"series": "Core levels of the products of the adsorption of the chlorosilanes on bare TiN(100)", "what_changes": "the number of Cl", "about": "These values are gathered from the members' own records, and the series may have further members that aren't given here. A pair of members is compared in the methods that have both. The methods disagree on it if two put it in opposite orders, each by more than any stated margin, and it's otherwise too close to tell if one is within that margin. Signs are counted likewise. A percentage is null where the mean size is within the margin. Agreement between methods doesn't show that they're right.", "quantities": [{"quantity": "Si 2p3/2 binding energy from the Fermi level, in eV", "methods_and_checks": ["Plane-wave PAW DFT in VASP 6.6.1, as the difference of total energies with and without a core hole, corrected on a surface for the hole's periodic images. Each functional takes the same structure, which r²SCAN+rVV10 in our DFT code relaxed, mostly from a learned potential's proposal. Each element's binding energies are tied to one measured line, so the functionals' agreement on their size shows little, and it's their changes between members that test them. The runs have a frozen core, and on our test molecules r²SCAN's 2p shifts of Al, Si, P and S were on average 6 to 7% larger than all-electron PySCF's, by up to 0.6 eV, and some metals' were off by as large a share or more. A small shift whose initial- and final-state parts nearly cancel can be off by a larger one. A member with unlike atoms of an element gives the sort that its note names. Unless the quantity names an element, that atom can be of another element from one member to the next, as the one that binds comes first. Outside metals each face has its own zero, its vacuum level, so a change of binding energy between faces includes that of their potentials, and spectra wouldn't show it as it stands. Members can differ in their site and coverage, and their own records have the known errors."], "members": [{"member": "SiH3Cl", "note": "2p3/2 of Si in SiH3, bonded to 3 H, and to N of the surface; its sort is unchecked against measurements", "r²SCAN": 101.7, "RPBE": 101.58, "PBEsol": 101.5}, {"member": "SiH2Cl2", "note": "2p3/2 of Si in ClH2Si, bonded to 2 H and Cl, and to Ti of the surface; its sort is unchecked against measurements", "r²SCAN": 100.2, "RPBE": 100.17, "PBEsol": 100.16}, {"member": "SiHCl3", "note": "2p3/2 of Si in Cl2HSi, bonded to H and 2 Cl, and to Ti of the surface; its sort is unchecked against measurements", "r²SCAN": 101.2, "RPBE": 101.11, "PBEsol": 101.14}, {"member": "SiCl4", "note": "2p3/2 of Si in Cl3Si, bonded to 3 Cl, and to Ti of the surface; its sort is unchecked against measurements", "r²SCAN": 101.94, "RPBE": 101.81, "PBEsol": 101.84}], "agreement": {"margin": 0.1, "all methods": {"on_each_member's_sign": {"agree": 4, "disagree": 0}, "on_each_pair's_order": {"agree": 6, "disagree": 0}}, "RPBE against r²SCAN": {"on_each_member's_sign": {"agree": 4, "disagree": 0}, "on_each_pair's_order": {"agree": 6, "disagree": 0}, "mean_difference": -0.0925, "mean_absolute_difference_as_percent_of_the_mean_size": 0.1, "mean_absolute_difference_in_changes_between_members_as_percent_of_their_mean_size": 5.8}, "PBEsol against r²SCAN": {"on_each_member's_sign": {"agree": 4, "disagree": 0}, "on_each_pair's_order": {"agree": 6, "disagree": 0}, "mean_difference": -0.1, "mean_absolute_difference_as_percent_of_the_mean_size": 0.1, "mean_absolute_difference_in_changes_between_members_as_percent_of_their_mean_size": 9.1}}}, {"quantity": "shift of the named atom's line from the free molecule's, in eV", "methods_and_checks": ["Plane-wave PAW DFT in VASP 6.6.1, as the difference of total energies with and without a core hole, corrected on a surface for the hole's periodic images. Each functional takes the same structure, which r²SCAN+rVV10 in our DFT code relaxed, mostly from a learned potential's proposal. Each element's binding energies are tied to one measured line, so the functionals' agreement on their size shows little, and it's their changes between members that test them. The runs have a frozen core, and on our test molecules r²SCAN's 2p shifts of Al, Si, P and S were on average 6 to 7% larger than all-electron PySCF's, by up to 0.6 eV, and some metals' were off by as large a share or more. A small shift whose initial- and final-state parts nearly cancel can be off by a larger one. A member with unlike atoms of an element gives the sort that its note names. Unless the quantity names an element, that atom can be of another element from one member to the next, as the one that binds comes first. Outside metals each face has its own zero, its vacuum level, so a change of binding energy between faces includes that of their potentials, and spectra wouldn't show it as it stands. Members can differ in their site and coverage, and their own records have the known errors."], "members": [{"member": "SiH3Cl", "note": "2p3/2 of Si in SiH3, bonded to 3 H, and to N of the surface; counted from free SiH3Cl's Si bonded to 3 H and Cl; its sort is unchecked against measurements", "r²SCAN": -3.65, "RPBE": -3.76, "PBEsol": -3.59}, {"member": "SiH2Cl2", "note": "2p3/2 of Si in ClH2Si, bonded to 2 H and Cl, and to Ti of the surface; counted from free SiH2Cl2's Si bonded to 2 H and 2 Cl; its sort is unchecked against measurements", "r²SCAN": -5.94, "RPBE": -5.9, "PBEsol": -5.67}, {"member": "SiHCl3", "note": "2p3/2 of Si in Cl2HSi, bonded to H and 2 Cl, and to Ti of the surface; counted from free SiHCl3's Si bonded to H and 3 Cl; its sort is unchecked against measurements", "r²SCAN": -5.64, "RPBE": -5.58, "PBEsol": -5.34}, {"member": "SiCl4", "note": "2p3/2 of Si in Cl3Si, bonded to 3 Cl, and to Ti of the surface; counted from free SiCl4's Si bonded to 4 Cl; its sort is unchecked against measurements", "r²SCAN": -5.55, "RPBE": -5.48, "PBEsol": -5.24}], "agreement": {"margin": 0.1, "all methods": {"on_each_member's_sign": {"agree": 4, "disagree": 0}, "on_each_pair's_order": {"agree": 5, "disagree": 0, "too_close_to_tell": 1}}, "RPBE against r²SCAN": {"on_each_member's_sign": {"agree": 4, "disagree": 0}, "on_each_pair's_order": {"agree": 5, "disagree": 0, "too_close_to_tell": 1}, "mean_difference": 0.015, "mean_absolute_difference_as_percent_of_the_mean_size": 1.3, "mean_absolute_difference_in_changes_between_members_as_percent_of_their_mean_size": 8.0}, "PBEsol against r²SCAN": {"on_each_member's_sign": {"agree": 4, "disagree": 0}, "on_each_pair's_order": {"agree": 5, "disagree": 0, "too_close_to_tell": 1}, "mean_difference": 0.235, "mean_absolute_difference_as_percent_of_the_mean_size": 4.5, "mean_absolute_difference_in_changes_between_members_as_percent_of_their_mean_size": 11.2}}}, {"quantity": "Cl 2p3/2 binding energy from the Fermi level, in eV", "methods_and_checks": ["Plane-wave PAW DFT in VASP 6.6.1, as the difference of total energies with and without a core hole, corrected on a surface for the hole's periodic images. Each functional takes the same structure, which r²SCAN+rVV10 in our DFT code relaxed, mostly from a learned potential's proposal. Each element's binding energies are tied to one measured line, so the functionals' agreement on their size shows little, and it's their changes between members that test them. The runs have a frozen core, and on our test molecules r²SCAN's 2p shifts of Al, Si, P and S were on average 6 to 7% larger than all-electron PySCF's, by up to 0.6 eV, and some metals' were off by as large a share or more. A small shift whose initial- and final-state parts nearly cancel can be off by a larger one. A member with unlike atoms of an element gives the sort that its note names. Unless the quantity names an element, that atom can be of another element from one member to the next, as the one that binds comes first. Outside metals each face has its own zero, its vacuum level, so a change of binding energy between faces includes that of their potentials, and spectra wouldn't show it as it stands. Members can differ in their site and coverage, and their own records have the known errors."], "members": [{"member": "SiH3Cl", "note": "2p3/2 of Cl, bonded to Ti of the surface; its sort is unchecked against measurements", "r²SCAN": 198.75, "RPBE": 198.71, "PBEsol": 198.69}, {"member": "SiH2Cl2", "note": "2p3/2 of Cl, bonded to Ti of the surface; its sort is unchecked against measurements", "r²SCAN": 198.01, "RPBE": 197.98, "PBEsol": 197.97}, {"member": "SiHCl3", "note": "2p3/2 of Cl, bonded to Ti of the surface; its sort is unchecked against measurements", "r²SCAN": 198.04, "RPBE": 198.0, "PBEsol": 197.99}, {"member": "SiCl4", "note": "2p3/2 of Cl, bonded to Ti of the surface; its sort is unchecked against measurements", "r²SCAN": 197.97, "RPBE": 197.94, "PBEsol": 197.93}], "agreement": {"margin": 0.1, "all methods": {"on_each_member's_sign": {"agree": 4, "disagree": 0}, "on_each_pair's_order": {"agree": 3, "disagree": 0, "too_close_to_tell": 3}}, "RPBE against r²SCAN": {"on_each_member's_sign": {"agree": 4, "disagree": 0}, "on_each_pair's_order": {"agree": 3, "disagree": 0, "too_close_to_tell": 3}, "mean_difference": -0.035, "mean_absolute_difference_as_percent_of_the_mean_size": 0.0, "mean_absolute_difference_in_changes_between_members_as_percent_of_their_mean_size": 1.7}, "PBEsol against r²SCAN": {"on_each_member's_sign": {"agree": 4, "disagree": 0}, "on_each_pair's_order": {"agree": 3, "disagree": 0, "too_close_to_tell": 3}, "mean_difference": -0.0475, "mean_absolute_difference_as_percent_of_the_mean_size": 0.0, "mean_absolute_difference_in_changes_between_members_as_percent_of_their_mean_size": 3.0}}}, {"quantity": "shift from the substrate's own line, of a surface atom that the species has changed, in eV", "methods_and_checks": ["Plane-wave PAW DFT in VASP 6.6.1, as the difference of total energies with and without a core hole, corrected on a surface for the hole's periodic images. Each functional takes the same structure, which r²SCAN+rVV10 in our DFT code relaxed, mostly from a learned potential's proposal. Each element's binding energies are tied to one measured line, so the functionals' agreement on their size shows little, and it's their changes between members that test them. The runs have a frozen core, and on our test molecules r²SCAN's 2p shifts of Al, Si, P and S were on average 6 to 7% larger than all-electron PySCF's, by up to 0.6 eV, and some metals' were off by as large a share or more. A small shift whose initial- and final-state parts nearly cancel can be off by a larger one. A member with unlike atoms of an element gives the sort that its note names. Unless the quantity names an element, that atom can be of another element from one member to the next, as the one that binds comes first. Outside metals each face has its own zero, its vacuum level, so a change of binding energy between faces includes that of their potentials, and spectra wouldn't show it as it stands. Members can differ in their site and coverage, and their own records have the known errors."], "members": [{"member": "SiH3Cl", "note": "2p3/2 of surface Ti bonded to 5 N, and to Cl of the species; its sort is unchecked against measurements", "r²SCAN": 0.19, "RPBE": 0.15, "PBEsol": 0.15}, {"member": "SiH2Cl2", "note": "2p3/2 of surface Ti bonded to 5 N, and to Cl of the species; its sort is unchecked against measurements", "r²SCAN": 0.24, "RPBE": 0.2, "PBEsol": 0.19}, {"member": "SiHCl3", "note": "2p3/2 of surface Ti bonded to 5 N, and to Cl of the species; its sort is unchecked against measurements", "r²SCAN": 0.24, "RPBE": 0.2, "PBEsol": 0.19}, {"member": "SiCl4", "note": "2p3/2 of surface Ti bonded to 5 N, and to Cl of the species; its sort is unchecked against measurements", "r²SCAN": 0.24, "RPBE": 0.2, "PBEsol": 0.2}], "agreement": {"margin": 0.1, "all methods": {"on_each_member's_sign": {"agree": 4, "disagree": 0}, "on_each_pair's_order": {"agree": 0, "disagree": 0, "too_close_to_tell": 6}}, "RPBE against r²SCAN": {"on_each_member's_sign": {"agree": 4, "disagree": 0}, "on_each_pair's_order": {"agree": 0, "disagree": 0, "too_close_to_tell": 6}, "mean_difference": -0.04, "mean_absolute_difference_as_percent_of_the_mean_size": 17.6, "mean_absolute_difference_in_changes_between_members_as_percent_of_their_mean_size": null}, "PBEsol against r²SCAN": {"on_each_member's_sign": {"agree": 4, "disagree": 0}, "on_each_pair's_order": {"agree": 0, "disagree": 0, "too_close_to_tell": 6}, "mean_difference": -0.045, "mean_absolute_difference_as_percent_of_the_mean_size": 19.8, "mean_absolute_difference_in_changes_between_members_as_percent_of_their_mean_size": null}}}]}